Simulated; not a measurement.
{"formula": "Mg5Ir2", "space_group": "P6_3/mmc", "property": "optical response and colour of a metal", "method": {"name": "r²SCAN", "program": "dft", "known_error": "In our tests on 21 metals, its reflectance near 633 nm missed the measured one by 4 percentage points in the median, but by 19 to 28 in copper, TiN and AuAl₂, and in an earlier test by 38 in VN."}, "notes": ["The spectrum is that of independent particles, without local fields or spin–orbit coupling. The free electrons' damping isn't calculated, but taken as 0.1 eV. The transitions between bands are smeared by 0.1 eV, and their lifetimes, which would smooth peaks and dips, are left out.", "A reflectance is a flat surface's at normal incidence, and the colour is that of its mirror reflection in daylight. They and ε are means over polarisations. The film is free-standing and has that mean ε, and the sunlight is AM1.5G. The sphere is far smaller than the wavelength, and a value for a range is a mean over photon energy.", "The lowest plasmon is taken as the first energy at which ε₁ rises through zero with an ε₂ under 2, or under 5 if that zero is sharp. The strongest peak of energy loss can lie far higher. Over 8 eV ε₁ often grazes zero, so the plasmon can be many eV wide, and another zero could have counted. Its energy hasn't been tested against measurement."], "structure": {"cell": {"a": 8.528, "c": 7.997}, "sites": [["Mg", "2a", 0, 0, 0], ["Mg", "6h", 0.5387, 0.0774, 0.25], ["Mg", "12k", 0.1902, 0.3804, 0.0646], ["Ir", "2c", "1/3", "2/3", 0.25], ["Ir", "6h", 0.8792, 0.7584, 0.25]], "relaxed_in": "r²SCAN", "starting_structure": "a guess, made by putting other elements into another crystal's structure, and relaxing or resizing it with learned potentials"}, "values": {"unscreened_plasma_energy_of_free_electrons_eV": 3.55, "least_unscreened_plasma_energy_over_polarisations_eV": 2.75, "polarisation_of_plasmon_and_onset": "along c", "lowest_plasmon_eV": 13.08, "interband_onset_eV": null, "reflectance_percent": {"450 nm": 53, "550 nm": 53, "633 nm": 57, "650 nm": 58}, "permittivity_at_633_nm": {"ε1": -4.7, "ε2": 16}, "interband_ε2": {"0.5 eV": 46, "0.75 eV": 41, "1 eV": 34, "1.25 eV": 37, "1.5 eV": 27, "2 eV": 16, "3 eV": 12, "5 eV": 4.6}, "plasmonic_quality_−ε1/ε2_at_633_nm": 0.29, "colour_CIELAB": {"L*": 78, "a*": 2, "b*": 1, "C*": 2}, "sunlight_absorbed_by_an_opaque_piece_percent": 40, "daylight_through_a_10_nm_film_percent": 27, "width_of_hyperbolic_range_eV": 0.0, "absorption_of_a_small_sphere_in_water_um2_per_um3": {"400 to 700 nm": 18, "700 to 1350 nm": 4.9}, "mean_interband_ε2_from_800_to_2500_nm": 37}, "ground_state": {"method": "r²SCAN", "program": "dft", "energy_above_hull_meV_per_atom": 8, "magnetic_order": "none"}, "notes_on_the_results": {"notes": ["The free electrons' plasma energy is 3.55 eV (2.8 across c and 4.8 along c). The plasmon is given for light polarised along c, where the crystal conducts best. That polarisation's ε₁ first rises through zero at 8.34 eV, but with an ε₂ of 2.0 that is too damped to count as a plasmon. With such a loss a zero counts only if its width is under a fifth of its energy, and this one's width is 3.47 eV. The lowest zero that is sharp, or has little loss, is the plasmon at 13.08 eV.", "For light polarised along c, the ε₂ of the transitions between bands is already over 1 at 0.3 eV, the lowest energy that is looked at, so no onset is given. A clear window, in which it stays under 1 just above the plasmon, is looked for only where the plasmon lies under 5 eV.", "At 633 nm, depending on the polarisation, it reflects 59% across c and 52% along c, a contrast of 7 points.", "The absorption of a small sphere of it in water has no strong, clear peak between 0.5 and 5 eV, but rises to 116 μm² per μm³ by 5 eV. The sphere's plasmon needs ε₁ near −3.5 and a small ε₂.", "From 0.52 eV to 1.26 eV, ε₁ is negative for one polarisation and positive for another, and that is the widest of several such stretches. But to count as hyperbolic it has to be larger in size than ε₂ in both, and no such range is 0.05 eV wide. Within that stretch it comes nearest at 1.04 eV, where ε is 8.7 + 37i across c and −14 + 30i along c."]}, "run_times": {"this_property": ["r²SCAN single point with independent-particle optics (28 atoms, 150 k-points, 358 bands, k·p interpolation between the k-points): 4.8 min on 16 vCPUs (Intel Xeon)."]}}